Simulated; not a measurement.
{"formula": "ZrMnSb", "space_group": "Pnma", "property": "altermagnetism and spin splitting", "method": {"name": "r²SCAN", "program": "The DFT code and BoltzTraP2 26.3.1", "known_error": "Its classing of a given order agreed with a second analysis for all 137 antiferromagnets in our tests, and r²SCAN overstated the largest splitting by 40% in the one metal that we set against photoemission (Yang et al., arXiv:2405.12575)."}, "notes": ["These values belong to the calculated collinear order, which may well not be the real one, and another order would have others.", "The remaining notes are on the crystal's structure and ground state.", "r²SCAN can give a metal moments that are too large, or that the real one lacks, and can choose the wrong order.", "r²SCAN's large moments on Mn made several metals' volumes over 5% too large in our tests."], "structure": {"cell": {"a": 7.057, "b": 4.067, "c": 8.255}, "sites": [["Zr", "4c", 0.0344, 0.25, 0.1705], ["Mn", "4c", 0.1363, 0.25, 0.5594], ["Sb", "4c", 0.2606, 0.25, 0.8674]], "relaxed_in": "r²SCAN", "starting_structure": "a guess, made by putting other elements into another crystal's structure, and relaxing or resizing it with learned potentials"}, "values": {"is_altermagnet": true, "largest_spin_moment_within_a_sphere_μB": 3.58, "wave_type": "d", "mean_splitting_in_the_top_1_eV_of_filled_states_eV": 0.05, "mean_splitting_in_the_bottom_1_eV_of_empty_states_eV": 0.067, "largest_splitting_in_those_filled_states_eV": 0.304, "largest_spin_polarisation_of_a_current_percent": 12, "is_clearly_below_other_sorts_of_order": null, "best_other_order_less_best_altermagnet_meV_per_magnetic_atom": 7.0}, "ground_state": {"method": "r²SCAN", "program": "dft", "energy_above_hull_meV_per_atom": 14, "magnetic_order": "antiferromagnetic"}, "notes_on_the_results": {"notes": ["In the calculated order, spins are parallel out to 4.07 Å, and opposed in all of the Mn–Mn pairs at 4.73 Å and in all at 4.87 Å. The real crystal's pattern can be another.", "It is an altermagnet, of d-wave type. No translation or inversion takes one spin's atoms to the other's, but a twofold screw rotation does. So the two spins' bands are split, with a sign that changes across two surfaces through Γ. Of the orders that were searched, the best that isn't an altermagnet lies 7 meV per Mn higher. That compares the best order of each sort on the structure and k-points of the search's rougher runs, and so leaves out what each gains by relaxing. An order that alternates from cell to cell is no altermagnet. For each of the 7 distinct ways to double the cell, the one that is most like this order was also run, with no atom moved from this order's own relaxed structure. The lowest of those, which alternates across the (100) planes, lies 15 meV per Mn higher. The energy that is given for the best other order counts the lowest of the doubled cells too.", "The splittings leave out spin–orbit coupling, and are between each band and the same band of the other spin at its k-point. A mean splitting is over a mesh of 1,009 k-points that is skewed to keep off the planes where symmetry allows no splitting. The largest splitting found in the top 1 eV of the filled states is 0.30 eV, between −0.97 and −0.66 eV from the Fermi level, at a point near k = (0.37, 0.13, 0.29). Bands are paired in order of energy, which understates a splitting where they cross. By BoltzTraP2, at 300 K and with one relaxation time for both spins, a current is polarised by up to 12%, one way roughly along [1 0 1] and the other way roughly along [1 0 −1]. Here k is in the reciprocal axes of the conventional cell.", "The remaining notes are on the crystal's structure and ground state.", "Against the structure on which the magnetic orders were first compared, the lowest one's relaxation shifts atoms by up to 0.15 Å."]}, "run_times": {"this_property": ["r²SCAN single point with band energies (12 atoms, 360 k-points, bands at 504 k-points, spin-polarised): 89 s on 16 vCPUs (Intel Xeon).", "BoltzTraP2, band interpolation and Boltzmann transport for one spin (12 atoms, 8 bands, 257 irreducible k-points): 4 s on 16 vCPUs (AMD EPYC).", "r²SCAN single point, 8 runs (spin-polarised): from 13 s to 99 s (both of those: 24 atoms, 96 k-points) on 16 vCPUs, summing to 5.7 min.", "Together these used 1.9 vCPU-hours."]}}